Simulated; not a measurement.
{"formula": "SrCa3Ni2", "space_group": "C2/m", "property": "relaxed structure and formation energy", "method": {"name": "r²SCAN+rVV10", "program": "dft", "known_error": "On layered crystals in our tests, it missed measured formation enthalpies by 0.08 eV per atom and volumes by 1.9% on average. Its competing phases and elements may have used any of our builds. Put on one zero, their energies agreed within 0.13 meV per atom in nine of ten, but about one magnetic run in fifty ended in another state."}, "notes": ["A learned potential took the relaxation's first steps, and DFT finished it. No distortion of lower symmetry was looked for, except any that an order of spins or orbitals brings, so the crystal may be unstable against one.", "The hull is built from a list of measured and predicted phases of these elements, in the same method. Most of those were relaxed by a learned potential and then loosely by DFT, which in a few left the potential's cell as it was.", "In our tests the cohesive energies of 22 transition metals missed by 0.4 eV per atom on average, and a compound carries its elements' errors in proportion.", "The states at the Fermi level are averaged over about 0.1 eV.", "A label such as Ca1 counts that element's sites, in the structure's order.", "Our list of phases has no other structure of this formula, so none was compared."], "caution": "Some of these results are doubtful; see the notes after them.", "values": {"formation_energy_eV_per_atom": -0.026, "energy_above_hull_meV_per_atom": 38, "cohesive_energy_eV_per_atom": 3.09, "band_gap_eV": 0.0, "states_at_fermi_level_per_eV_per_atom": 0.63, "unenhanced_sommerfeld_coefficient_mJ_per_K2_per_mol_of_atoms": 1.5, "density_g_per_cm3": 2.96, "volume_Å3_per_atom": 30.42, "magnetic_order": "antiferromagnetic", "kind_of_order_is_decided_in_this_method": true, "net_moment_μB_per_formula_unit": 0.0, "dimensions_of_bonding": 2, "is_polar": false, "nearest_neighbours_Å": {"Ni–Ni": 2.3, "Ca–Ni": 2.81, "Sr–Ni": 3.03}, "neighbours": {"Sr": "4 Ni (1 at 3.03, 2 at 3.08 and 1 at 3.57 Å) and 7 Ca at 3.78 to 3.95 Å", "Ca1": "4 Ni (1 at 2.92, 2 at 2.99 and 1 at 3.66 Å), 2 Ca at 3.67 Å and 2 Sr at 3.78 Å", "Ca2": "3 Ni (1 at 2.87 and 2 at 2.97 Å), 3 Sr (2 at 3.85 and 1 at 3.95 Å) and 2 Ca at 3.86 Å", "Ca3": "3 Ni (1 at 2.81 and 2 at 2.96 Å), 2 Ca at 3.67 Å and 2 Sr at 3.88 Å", "Ni1": "2 Ni at 2.31 Å (122° apart), 6 Ca at 2.81 to 2.99 Å and 1 Sr at 3.57 Å", "Ni2": "2 Ni at 2.30 Å (123° apart), 4 Ca (1 at 2.87, 2 at 2.97 and 1 at 3.66 Å) and 3 Sr (1 at 3.03 and 2 at 3.08 Å)"}, "lowest_mixture_of_other_formulas": [{"formula": "Ca3Ni2", "space_group": "C2/m", "share_of_atoms": 0.833, "formation_energy_eV_per_atom": -0.078, "structure_is_from": "our own calculations"}, {"formula": "Sr", "share_of_atoms": 0.167}], "energy_above_that_mixture_meV_per_atom": 38}, "structure": {"cell": {"a": 17.418, "b": 4.043, "c": 12.315, "beta": 122.66}, "sites": [["Sr", "4i", 0.1566, 0, 0.2451], ["Ca", "4i", 0.1608, 0, 0.7565], ["Ca", "4i", 0.4087, 0, 0.5504], ["Ca", "4i", 0.4089, 0, 0.0622], ["Ni", "4i", 0.2378, 0, 0.0337], ["Ni", "4i", 0.2378, 0, 0.533]], "relaxed_in": "r²SCAN+rVV10", "before_relaxation": {"source": "a calculated one from the Alexandria database", "space_group": "C2/m", "cell": {"a": 17.361, "b": 4.077, "c": 12.298, "beta": 122.76}, "sites": [["Sr", "4i", 0.1558, 0, 0.2438], ["Ca", "4i", 0.1616, 0, 0.7553], ["Ca", "4i", 0.4083, 0, 0.5503], ["Ca", "4i", 0.4087, 0, 0.0626], ["Ni", "4i", 0.2361, 0, 0.0377], ["Ni", "4i", 0.2363, 0, 0.5379]]}}, "notes_on_the_results": {"notes": ["The strongest bonds, judged by their lengths, form layers, and the shortest contact between those is Ca–Ca at 3.99 Å.", "The formation energy is relative to fcc Sr (ferromagnetic in r²SCAN+rVV10, unlike the real metal; the moments lower that metal by about 8 meV per Sr atom), fcc Ca and ferromagnetic fcc Ni.", "The relaxed crystal is itself among the listed phases, one from Alexandria.", "DFT often gives a metal weak moments that the real one lacks, so this one's may not be real.", "The Ca–Ca contact of 3.99 Å isn't counted as a bond, but is at most 5% longer than the bonds in Ca metal, so the crystal's bonding may well be three-dimensional after all."]}, "run_times": {"relaxation_and_ground_state": ["The learned potential PET-OMat, first guess at the structure, which DFT may not use (12 atoms): 9 s on 4 vCPUs (AMD EPYC).", "r²SCAN+rVV10 single point (12 atoms, 36 k-points, spin-polarised): 54 s on 4 vCPUs (AMD EPYC).", "r²SCAN+rVV10 single point, 32 runs: from 9 s (12 atoms, 96 k-points, light settings) to 2.9 min (24 atoms, 144 k-points, spin-polarised) on 16 vCPUs (AMD EPYC), summing to 33 min.", "r²SCAN+rVV10 relaxation (12 atoms, 108 k-points, spin-polarised, 7 steps): 99 s on 16 vCPUs (AMD EPYC).", "r²SCAN+rVV10 single point with band energies (24 atoms, 144 k-points, bands at 124 k-points, spin-polarised): 4.0 min on 16 vCPUs (AMD EPYC).", "Together these used 10 vCPU-hours."]}}